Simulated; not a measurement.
{"formula": "Pd(IO3)2", "space_group": "Pbca", "property": "point defect", "of": {"defect": "Cl on O's site", "site": ["O", "8c", 0.1178, 0.6764, 0.6054]}, "method": {"name": "r²SCAN+rVV10 supercell at one k-point, searched from several starting structures in PBEsol, corrected for its size, and set against HSE06's band edges", "program": "VASP 6.6.1, with our DFT code for the band edges and the permittivity, and pydefect 0.10.1 for the correction"}, "notes": ["Charges from +1 to −1 were calculated, in a supercell of 144 atoms whose images lie 11.9 Å apart. There, at one mean-value k-point, away from Γ, VASP relaxed 13 defect structures with PBEsol, and then, with r²SCAN+rVV10, the best at each charge that the defect held. A relaxation stops, often at its first step in the second functional, once it is predicted to gain under 4 meV more in the first or 8 meV in the second, and that gain is counted. One that runs out of steps may have up to 50 meV left. The size correction (after Kumagai and Oba) uses a static permittivity of 8.5 to 9.7 by axis. Of three sites it is on the one that is lowest at a charge of +1, by 0.18 and 0.51 eV in PBEsol. Its other charges were started only there, and on another site its levels may differ.", "The remaining notes are on the crystal's structure and ground state.", "In our tests on compounds of Rh, Ir, Pd, Pt or Au with oxygen or a halogen, the gap in r²SCAN+rVV10 was typically 30 to 50% narrower than HSE06's, which may itself be too wide."], "caution": "Some of these results are doubtful; see the notes after them.", "structure": {"cell": {"a": 5.858, "b": 5.947, "c": 14.876}, "sites": [["Pd", "4a", 0, 0, 0], ["I", "8c", 0.0355, 0.076, 0.3482], ["O", "8c", 0.1178, 0.6764, 0.6054], ["O", "8c", 0.1849, -0.0138, 0.4495], ["O", "8c", 0.2429, 0.7216, 0.2853]], "relaxed_in": "r²SCAN+rVV10", "starting_structure": "a measured one from the Crystallography Open Database"}, "values": {"host_band_gap_eV": 2.85, "stable_charges": [1, 0, -1], "transition_levels": [{"charges": "+1/0", "above_valence_band_eV": 1.58, "below_conduction_band_eV": 1.27}, {"charges": "0/-1", "above_valence_band_eV": 1.79, "below_conduction_band_eV": 1.06}], "formation_energy_with_fermi_level_at_valence_band_top_eV": {"+1": 0.78, "0": 2.36, "-1": 4.16}, "formation_energy_with_fermi_level_in_mid_gap_eV": 2.21, "growth_for_these_energies": {"chemical_potentials_from_elements_at_0_K_eV": {"Cl": -1.2, "O": -0.32}, "in_equilibrium_with": ["the phases into which the crystal would decompose, in its place", "Cl₂ gas at 1000 K and 1 bar", "solid I₂O₅ from the Materials Project", "solid PdO from the Materials Project", "solid Pd₂O₃ from OQMD"]}, "unpaired_electrons": {"+1": 0, "0": 1, "-1": 0}}, "ground_state": {"method": "r²SCAN+rVV10", "program": "our DFT code", "energy_above_hull_meV_per_atom": 7, "magnetic_order": "none"}, "notes_on_the_results": {"notes": ["Aligned by the mean electrostatic potential, HSE06's valence-band top lies 0.93 eV below r²SCAN+rVV10's, and its conduction-band bottom 0.60 eV above r²SCAN+rVV10's, whose gap is 1.33 eV with the supercell's settings. These values leave out spin–orbit coupling, which narrows the ground state's gap by 0.04 eV. Unless it is said below, a deep level stays put while those edges move, so its depth changes by that edge's shift.", "At a charge of +1, it has 1 Pd at 2.23 Å and 1 I at 2.57 Å, where O had 1 I at 1.86 Å and 1 Pd at 2.01 Å. At a charge of 0, with one unpaired electron and 42% of the atoms' spin on one I, it has 1 Pd at 2.22 Å, where O had 1 I at 1.86 Å and 1 Pd at 2.01 Å (of which 1 I is now 2.74 Å away), and lies 0.3 Å off the site. At a charge of −1, it has 1 Pd at 2.22 Å, where O had 1 I at 1.86 Å and 1 Pd at 2.01 Å (of which 1 I is now 2.75 Å away), and lies 0.4 Å off the site.", "By these energies the crystal can't form from I₂ and O₂ at 1000 K and 1 bar (−1.06 eV for I and −1.10 eV for O), so, of the growths that its competing phases allow, the one that needs the least of those gases is taken, whether or not it is the best. These energies put the crystal 7 meV per atom above its competing phases of other formulas, which is within the functional's error, so it is taken as level with them, which narrows the chemical potentials' range or fixes them.", "At a charge of 0 the defect can capture a hole from the valence-band top, which frees 1.58 eV. Its luminescence isn't settled, since with the atoms held the charge of +1 didn't stay on the defect, so these numbers are only for information. The atoms then move, by 4.8 amu^½ Å in mass-weighted distance, and give 0.80 eV to phonons, so the emission peaks at 0.79 eV. Of that relaxation, 0.08 eV is the correction for the cell's size, mostly for the ions' polarisation beyond it. The motion and its forces are only those within the cell. By the forces that set off that motion, the phonons' mean energy is 28 meV, and so the Huang–Rhys factor is 28. That makes the band 0.35 eV wide at half its height in the cold, and 0.50 eV at 300 K. The two states' parabolas cross 0.20 eV up, which is the classical barrier to capture without light. Any error in HSE06's gap passes into these energies.", "The supercell's shape and volume were held, and the strain around this Cl reaches its images, so the formation energies may be too high or too low.", "The charge 0 is stable by only 0.11 eV, which is within this method's error, so it may not be stable at all. Only the nearest neighbours are listed, so longer bonds may be left out. In such a compound of Pd, HSE06's gap may be too wide as well as too narrow, and the levels' depths err with it. The edges' error also passes into the formation energies of charged states, and of those with a shallow or localised carrier."], "on_the_method": {"known_error": "Twenty donors' levels were 0.15 eV from measured ones on average, but the seven deeper than 0.1 eV were 0.4 off and the worst 1.4; formation energies were 0.5 eV off for Schottky and Frenkel pairs, nearly all in halides, and a like calculation of neutral oxygen vacancies was 0.8 eV off."}}, "run_times": {"this_property": ["Our DFT code, r²SCAN single point (36 atoms, 18 k-points): 19 s on 4 vCPUs (AMD EPYC).", "Our DFT code, r²SCAN single point (36 atoms, 80 k-points): 33 s on 16 vCPUs (Intel Xeon).", "Our DFT code, r²SCAN single point with band energies, 3 runs (36 atoms, 18 k-points): from 10 s (bands at 10 k-points) to 27 s (bands at 50 k-points) on 16 vCPUs, summing to 51 s.", "Our DFT code, HSE06 single point with band energies (36 atoms, 36 k-points, bands at 4 k-points): 7.5 min on 32 vCPUs (Intel Xeon).", "Our DFT code, r²SCAN single point with band energies (36 atoms, 36 k-points, bands at 4 k-points): 29 s on 16 vCPUs (Intel Xeon).", "Our DFT code, r²SCAN DFPT Γ-point phonons, permittivity and Born charges with their ground state (36 atoms, 32 k-points, further k-points of its own for the field's response): 3.0 min on 16 vCPUs (AMD EPYC).", "pydefect, finite-size charge corrections, 14 runs: 2 to 3 s each on 4 vCPUs (AMD EPYC), summing to 38 s.", "Its runs, timed or not, include those on the perfect crystal, and any on an element, but not those behind its hull of competing phases."]}}